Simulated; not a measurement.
{"formula": "Y5AuZn4", "space_group": "P4/mmm", "property": "Bader charges", "method": {"name": "r²SCAN, with Bader's analysis of the density", "program": "our DFT code", "known_error": "In our tests on over 100 crystals, our DFT code's and VASP's mean charges of an element differed by 0.01 e in the median, and by about 0.3 e at most, in perchlorates, where our DFT code's match a calculation with all the electrons."}, "notes": ["Sites are numbered by element in the order of the structure's list, and are given only where an element's atoms differ by 0.05 e or more.", "A Bader charge is not an oxidation state: in a salt it's usually smaller, and in an alloy it also counts how the atoms share the space.", "Our own script averages the atoms' charges, and gives any maximum of the density on a bond between two like atoms of a non-metal or metalloid to those atoms.", "Electrons between the atoms, as in an electride, count as an atom's unless the density has a maximum there.", "The values leave out spin–orbit coupling."], "values": {"mean_charges_e": {"Y": 1.54, "Au": -1.85, "Zn": -1.46}, "charges_of_unlike_sites_e": {"Y1": 1.49, "Y2": 1.48, "Y3": 1.61}, "mean_basin_volumes_Å3": {"Y": 17.2, "Au": 31.2, "Zn": 27.5}}, "structure": {"cell": {"a": 3.572, "c": 17.803}, "sites": [["Y", "1a", 0, 0, 0], ["Y", "2g", 0, 0, 0.2001], ["Y", "2g", 0, 0, 0.3998], ["Au", "1d", 0.5, 0.5, 0.5], ["Zn", "2h", 0.5, 0.5, 0.1007], ["Zn", "2h", 0.5, 0.5, 0.2973]], "relaxed_in": "r²SCAN", "starting_structure": "a calculated one from the Alexandria database"}, "ground_state": {"method": "r²SCAN", "program": "our DFT code", "energy_above_hull_meV_per_atom": 6, "magnetic_order": "none"}, "run_times": {"this_property": ["Our DFT code, r²SCAN single point with Bader charges (10 atoms, 392 k-points): 35 s on 4 vCPUs (AMD EPYC)."]}}